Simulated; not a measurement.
{"title": "Selective deposition: Ru(EtCp)₂ [bis(ethylcyclopentadienyl)ruthenium] on a layer of the inhibitor IiPr [1,3-diisopropylimidazol-2-ylidene] on amorphous SiO₂ with 4.1 OH per nm²", "layer": {"each_molecule_binds_by": "IiPr + H* → C₉H₁₇N₂*", "molecules_in_the_full_cell": 1, "molecules_per_nm2": 0.7, "note": "The layer is taken as given here, whether or not it would form and last at a process's temperature."}, "notation": "A star marks what is bound to the surface, and an inhibitor's group is written as its formula in square brackets.", "series": [{"series": "Selective deposition: Ru(EtCp)₂ [bis(ethylcyclopentadienyl)ruthenium] on a layer of IiPr [1,3-diisopropylimidazol-2-ylidene] on each surface", "what_changes": "the surface"}, {"series": "Selective deposition: each precursor on a layer of IiPr [1,3-diisopropylimidazol-2-ylidene] on amorphous SiO₂ with 4.1 OH per nm²", "what_changes": "the precursor"}, {"series": "Selective deposition: Ru(EtCp)₂ [bis(ethylcyclopentadienyl)ruthenium] on a layer of each inhibitor on amorphous SiO₂ with 4.1 OH per nm²", "what_changes": "the inhibitor"}], "method": {"slab": "The slab was cut from a glass that the learned potential PET-MAD-S 1.6 quenched from the melt, and that r²SCAN+rVV10 relaxed to zero stress. Its lower part is held, and the cut bonds there are capped with H or OH. That potential chose which silanols to condense, and annealed the top, and r²SCAN+rVV10 then chose among several forms. Learned potentials proposed the layer's packing. For this record DFT relaxed all but the 34 held atoms of the slab's 128 (Si₂₉C₉H₂₈N₂O₆₀), in a periodic cell of 12.05 by 12.04 Å at 91° (1.45 nm²) that is 30 Å high.", "dft": "Plane-wave PAW DFT, with a cutoff of 540 eV (around which the plane waves fade out), the Γ point alone, Gaussian smearing of 0.01 eV and a dipole correction. Each gas is one molecule in a box, at the same cutoff. Structures were converged on r²SCAN+rVV10's own forces, to 0.05 eV/Å, or at worst 0.1, unless a doubt says otherwise, by our optimiser, in which a learned potential only chooses the next point. Each energy is then a single point with a search for lower electronic states, magnetic ones included. The values in HSE06-D3(BJ), optB88-vdW, rev-vdW-DF2 and ωB97M-V are such single points on r²SCAN+rVV10's structures, and not those methods' own minima or saddles.", "search": "The structures were proposed by the potential PET-MAD (PET-MAD-S 1.6, learned from r²SCAN without spin), with D3(BJ) added. For binding, the whole precursor was dropped on the layer from up to 32 starts, and the lowest were briefly annealed with the layer. A reaction's own start counts as bound too, unless the potential's way in to it has a hump that would hinder it. A lower start behind such a hump is noted, or listed as a reaction if it binds by over 1.8 eV. Each search's energies count from the lowest, in DFT, of a few forms of the layer alone, among them any lower one that it had itself made. These reactions were searched, unless a note says otherwise: up to three sorts with the face itself, at the roomiest places that the layer leaves, and the likeliest of a few sorts of attack on the inhibitor. For each, the precursor was lowered into the layer from up to 32 starts, held with its bonds half made, and annealed. The lowest structures were climbed to saddles, or scanned along those bonds. Where the top was low, the precursor was also drawn back out by stages, to look for a higher point on its way in. DFT then converged the best path's top and its products, but didn't follow the path between them. A saddle has a negative curvature in DFT along the reacting bonds, and may have soft unstable motions besides. Where none was reached, the top is a structure that springs held, without the springs' energy, which can lie above or below the true saddle. Where the way in has a top too, the values are for the one whose free energy at 500 K is estimated to be higher, and each rate takes whichever is higher by its own method and temperature. A second learned potential also annealed some of the best structures, and its structure is used where DFT found that clearly lower. A lower pose or path, or another reaction altogether, may exist.", "states": "All of these are r²SCAN+rVV10's, unless a key names another method. An atom's number is its place in the cell, and a bonded neighbour is any atom within about 1.3 times the sum of the covalent radii, which at a saddle can be a mere contact. Energies count from the surface before the step, with any arriving gas far away. A slab's gap and edges are those of the whole thin slab at its k-points, surface states and underside included, so they aren't the material's own. The dipole is the whole cell's, and is positive where its positive end is on top. The room above a site is the mean distance to the inhibitors' nearest heavy atom from points 1.5, 3 and 4.5 Å above it, each counted up to 6 Å. Positions are those of the precursor and the atoms that hold it, with the vacuum along +z.", "rates": "Rates are by transition-state theory, from each named method's energies on r²SCAN+rVV10's structures, with a value for each temperature. The spread is the range of the methods' logarithms. rev-vdW-DF2 and optB88-vdW are close kin, so their agreement shows little. Gases are ideal, with their translation, rigid rotation, symmetry number and spin. Calculated vibrations are r²SCAN+rVV10's harmonic ones, of the whole molecule and of the surface's light atoms that it engages. A small imaginary one counts as real, and any under 50 cm⁻¹ is raised to that. Estimated vibrations come from a rule of ours, which turns a gas's rigid motions into soft vibrations and is fitted to calculated ones, so their prefactors are only typical ones. On 919 calculated states, most of them outside that fit, it misses the free energy's thermal part by 12% on average (about 13-fold in a rate at 280 °C), and by far more with bulky ligands, so it's shifted to match a like calculated state where there is one. For a bulky precursor that is bonded or reacting on an insulator's layer, that shift instead comes from fits of ours to how tightly its structure is held, made on about 4,000 calculated states. With each face left out in turn, they miss those states' thermal part by 5% on average (about threefold in a rate at 250 °C). They're less sure in the most crowded states, and at a top that is no saddle. Every site is taken to cover 0.2 nm², to match the calculated one, to ignore its neighbours and to trap each molecule that strikes it while it's empty. Desorption follows from that by detailed balance. “At once” marks a constant over kT/h, about 10¹³ s⁻¹, where this theory fails and no spread is given. A reaction's rate is how fast an unreacted site is converted for good, if that were its only reaction. A product can fall back until its by-product leaves, or until a further step uses it up, which is assumed to take a second. Only the time that a site spends unreacted is counted, so a rate can exceed that step's. The rate includes the wait for a molecule, so it can't exceed the collisions, and methods that all reach that limit may still differ on the barrier. Tunnelling, other conformers and a weakly bound molecule's free gliding are left out, so the spread isn't the whole error. These are single steps on an ideal face, and not rates of growth."}, "known_errors": ["A second check judged r²SCAN+rVV10's mean errors by pass marks that we fixed beforehand. Its measurements are mostly of small molecules, and its desorptions mostly of weakly bound ones, near 200 K. The 55 free-energy barriers to desorption from metals were 22% off, mostly too high, which passes, but is no better than guessing one value for all (rev-vdW-DF2 was 30% off, mostly too low, and misses). Without Au and Ag r²SCAN+rVV10's error is 32%, which would miss. The 31 on bare oxides and graphite were 18% off, which passes (rev-vdW-DF2 was 29% off, and misses). The 20 prefactors of desorption were 1.5 decades off, mostly too high, which only just passes, but is no better than guessing one value for all. The 16 free-energy barriers to a first reaction on metals were 26% off, mostly too low, which misses (rev-vdW-DF2 was 26% off, mostly too low, and misses). The 14 free-energy barriers to a layer's decomposition on metals were 51% off, mostly too high, which misses, and is no better than guessing one value for all (rev-vdW-DF2 was 50% off, and misses). The worst was four times too high, in a perfect layer that left its fragments no free site, and 3 more layers gave no value. The 10 chances that a precursor reacts at a collision were 4.2 decades off, too high in 8, which misses, and is no better than guessing one value for all (rev-vdW-DF2 was 4.0 decades off, too high in 8, and misses). About half of those references are our estimates from the dose that saturates a face, whereas the calculation is for its best site. The 12 chances that H₂ or CH₄ reacts at a collision with a metal were 1.6 decades off, too high in 12, which passes (rev-vdW-DF2 was 1.0 decades off, too high in 10, and passes). The 43 full layers' densities were 27% off, which misses. On metals the outcome was right for 42 of 43 molecules that react on heating, and 18 of 27 that leave whole, which misses. Another 5 of its slowest cases hadn't ended. No rate was checked for a precursor of Mo, Ru or Hf, on a native oxide, or for any precursor on a layer.", "The layer is one packing in a small periodic cell, on an ideal slab, and a missing molecule repeats in every cell. A real layer has a range of gaps, and boundaries and dirt, and can spread aside to make room. A co-reactant can also change it, as by hydrolysing a silane's remaining ligands. So these numbers don't say whether a real film grows. No barrier in a layer has been checked against a measurement.", "Forty cases on layers were searched again, from another seed and with twice the effort. In r²SCAN+rVV10, 76 bound states moved by 0.06 eV on average (5% of the binding), and three were lower by 0.2 to 0.9 eV. 126 reactions' tops moved by 0.15 eV (13% of their mean distance from the gas's level): 12 were lower by 0.2 to 1.3 eV, and 14 higher by 0.2 to 1.0. Both searches share their potentials and their rules for sites, and can miss the same path.", "Outside the rates, energies are electronic ones, extrapolated to no smearing, with no zero-point, thermal or entropy terms and no spin–orbit coupling. They hold for this slab and coverage, and the slab's size wasn't varied for this case.", "These are calculated steps on ideal slabs, and no forecast of whether or where a film grows, even where the methods agree. A rule that we built on such steps called 22 of 50 published cases of selective deposition rightly (44%), where always saying “no selectivity” gets 25.", "The SiO₂ slab isn't in its lowest form. The values here count from the slab as it was prepared, unless they say otherwise."], "doubts": ["This is one patch of 1.5 nm² of one glass, whose sites differ from each other and from other patches'. It has strained small rings, and hollows about 5 Å deep."], "run_times": ["annealing of the layer with the learned potential PET-MAD and D3(BJ) (128 atoms): 462 s on 16 vCPUs (AMD EPYC).", "search for the precursor's poses on the layer with the learned potential PET-MAD and D3(BJ) (161 atoms): 1,150 s on 16 vCPUs (AMD EPYC).", "search for the precursor's reaction in the layer with the learned potential PET-MAD and D3(BJ) (161 atoms): 3,431 s on 16 vCPUs (Intel Xeon).", "r²SCAN+rVV10 relaxation of a molecule in the DFT code, with the learned potential PET-MAD choosing the steps, 2 runs (33 atoms): 48 to 336 s each on 16 vCPUs (AMD EPYC).", "r²SCAN+rVV10 single point of a molecule in the DFT code, with a search for lower electronic states (33 atoms): 36 s on 16 vCPUs (AMD EPYC).", "r²SCAN+rVV10 relaxation, with the learned potential PET-MAD choosing the steps, 7 runs (128 to 161 atoms): 62 to 165 s each on 16 vCPUs (AMD EPYC, Intel Xeon).", "anneals by molecular dynamics, and relaxations with a learned potential, and not DFT, 2 runs (161 atoms): 122 to 152 s each on one shared H100.", "r²SCAN+rVV10 single point, with a search for lower electronic states, 5 runs (128 to 161 atoms): 149 to 342 s each on 16 vCPUs (AMD EPYC, Intel Xeon).", "r²SCAN+rVV10 search for a saddle in the DFT code, with the learned potential PET-MAD choosing the steps (161 atoms): 243 s on 16 vCPUs (Intel Xeon).", "r²SCAN+rVV10 relaxation of a molecule in the DFT code, with the learned potential PET-MAD choosing the steps (17 atoms): 26 s on 8 vCPUs (AMD EPYC).", "r²SCAN+rVV10 single point of a molecule in the DFT code, with a search for lower electronic states (17 atoms): 52 s on 8 vCPUs (AMD EPYC).", "rev-vdW-DF2 single point, with a search for lower electronic states (128 atoms): 64 s on 16 vCPUs (AMD EPYC).", "optB88-vdW single point, with a search for lower electronic states (128 atoms): 60 s on 16 vCPUs (Intel Xeon).", "HSE06-D3(BJ) single point, with a search for lower electronic states (128 atoms): 195 s on 16 vCPUs (AMD EPYC).", "ωB97M-V single point, with a search for lower electronic states (128 atoms): 566 s on 16 vCPUs (AMD EPYC).", "rev-vdW-DF2 single point of a molecule in the DFT code, with a search for lower electronic states (33 atoms): 32 s on 16 vCPUs (AMD EPYC).", "optB88-vdW single point of a molecule in the DFT code, with a search for lower electronic states (33 atoms): 22 s on 16 vCPUs (AMD EPYC).", "HSE06-D3(BJ) single point of a molecule in the DFT code, with a search for lower electronic states (33 atoms): 10 s on one H200.", "ωB97M-V single point of a molecule in the DFT code, with a search for lower electronic states (33 atoms): 20 s on one H200.", "rev-vdW-DF2 single point of a molecule in the DFT code, with a search for lower electronic states (17 atoms): 24 s on 8 vCPUs (AMD EPYC).", "optB88-vdW single point of a molecule in the DFT code, with a search for lower electronic states (17 atoms): 18 s on 8 vCPUs (AMD EPYC).", "HSE06-D3(BJ) single point of a molecule in the DFT code, with a search for lower electronic states (17 atoms): 34 s on 8 vCPUs (AMD EPYC).", "ωB97M-V single point of a molecule in the DFT code, with a search for lower electronic states (17 atoms): 67 s on 8 vCPUs (AMD EPYC).", "rev-vdW-DF2 single points on 4 structures in the DFT code, with a search for lower electronic states (161 atoms): 223 s on 16 vCPUs (AMD EPYC).", "optB88-vdW single points on 4 structures in the DFT code, with a search for lower electronic states (161 atoms): 169 s on 16 vCPUs (AMD EPYC).", "HSE06-D3(BJ) single points on 4 structures in the DFT code, with a search for lower electronic states (161 atoms): 1,018 s on 16 vCPUs (AMD EPYC).", "a run of the DFT code that needed more memory (161 atoms): 1,140 s on 16 vCPUs (AMD EPYC).", "ωB97M-V single points on 4 structures in the DFT code, with a search for lower electronic states (161 atoms): 4,200 s on 32 vCPUs (Intel Xeon).", "r²SCAN+rVV10 force constants by finite differences in the DFT code, 5 runs (33 to 161 atoms): 395 to 1,749 s each on 16 vCPUs (AMD EPYC, Intel Xeon)."]}